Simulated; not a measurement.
{"formula": "HfGe2", "space_group": "Cmcm", "property": "dilute substitutional solute", "of": {"solute": "B", "on_the_site_of": "Ge"}, "method": {"name": "r²SCAN supercell, relaxed in a fixed cell and corrected for its strain", "program": "dft", "known_error": "In pure non-magnetic metals, plain r²SCAN missed 22 measured heats of solution by 0.13 eV on average and up to 0.5, 32 changes of volume by 0.6 Å³ and up to 3.8, with transition metals' the worst, and 18 bindings with a vacancy by 0.07 eV and up to 0.2, and all three heats at saturation were 0.3 to 0.7 eV too high; no compound was checked."}, "notes": ["One atom of B took the place of one of Ge in a supercell of 54 atoms that repeats every 9.4 Å, and the atoms were relaxed in the fixed cell. Each of two unlike sites was calculated.", "An element's sites are numbered in the order in which the structure lists them.", "The values leave out spin–orbit coupling."], "caution": "Some of these results are doubtful; see the notes after them.", "structure": {"cell": {"a": 3.788, "b": 15.046, "c": 3.747}, "sites": [["Hf", "4c", 0, 0.1065, 0.25], ["Ge", "4c", 0, 0.4409, 0.25], ["Ge", "4c", 0, 0.7499, 0.25]], "relaxed_in": "r²SCAN", "starting_structure": "a measured one from the Crystallography Open Database"}, "values": {"replaces": "Ge", "site": ["Ge", "4c", 0, 0.4409, 0.25], "heat_of_solution_from_its_element_eV": 0.56, "chemical_potential_of_the_replaced_atom_for_that_heat_from_its_element_eV": -0.06, "heat_of_solution_at_saturation_eV": 1.5, "change_of_volume_Å3_per_solute_atom": -12.0}, "ground_state": {"method": "r²SCAN", "program": "dft", "energy_above_hull_meV_per_atom": 0, "magnetic_order": "none"}, "notes_on_the_results": {"notes": ["Its heat of solution on Ge1 is 0.56 eV, counted from α-rhombohedral B (space group R-3m). That is for the growth of the host that favours the solute most, with a chemical potential, counted from the element at 0 K, of −0.06 eV for Ge, in equilibrium with solid HfGe (structure by analogy). The heat would be 1.37 eV on Ge2. At saturation the heat on Ge1 is 1.50 eV, with chemical potentials, counted from the elements at 0 K, of −0.88 eV for B and 0.00 eV for Ge, in equilibrium with solid HfB₂ from the Materials Project. The higher the heat at saturation, the less dissolves there. The other elements' sites weren't calculated, and may be cheaper.", "With the B on Ge1, relaxing moves the nearest atoms: 2 Ge by 0.17 Å inwards; 4 Hf by 0.13 Å inwards. The B ends 0.24 Å off the site, and as nearest neighbours has 2 Ge at 2.25 Å and 4 Hf at 2.70 Å. By the cell's stress and the host's bulk modulus, each atom of B would shrink the crystal by 12.0 Å³, or 67% of a mean atom's volume. For the fixed cell's strain, 0.04 eV has been taken off its energy there. For a large misfit, larger cells changed the heats by up to 0.2 eV in our three tests, and may change them by more. This state has no moments, and no run started with one on the solute.", "On Ge2 the B would change the volume by −10.5 Å³, and has 4 Ge at 2.48 Å and 4 Hf at 2.81 Å.", "No site between the atoms was calculated, and B usually prefers one in a metal. Each cell was relaxed again after the B had been pushed 0.3 Å off its place, so that no symmetry could hold it. That gained no more than 0.02 eV. A lower form may still have been missed. Zero-point motion and the entropy of vibrations are left out."]}, "run_times": {"this_property": ["Choice of a supercell: 3 s on 16 vCPUs (AMD EPYC).", "r²SCAN single point (6 atoms, 1,296 k-points): 21 s on 4 vCPUs (AMD EPYC).", "r²SCAN single point, 2 runs (6 atoms, 1,296 k-points): 23 s each on 4 vCPUs (AMD EPYC).", "r²SCAN single point, 2 runs (54 atoms, 144 k-points): 2.0 to 2.6 min each on 16 vCPUs (AMD EPYC).", "r²SCAN relaxation in a fixed cell, 6 runs (54 atoms, 16 k-points): from 32 s (4 steps) to 82 s (5 steps) on 16 vCPUs (AMD EPYC), summing to 5.2 min.", "Together these used 2.7 vCPU-hours.", "Its runs, timed or not, include those on the perfect crystal, but not any shared ones behind its elements' energies and its competing phases."]}}